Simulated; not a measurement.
{"formula": "Sr2Rh3AuSn4", "space_group": "P-4m2", "property": "orbital make-up of the electronic states", "method": {"name": "r²SCAN, with Löwdin's projections of the states", "program": "our DFT code", "known_error": "In our tests on 61 crystals, our DFT code and VASP agreed within 0.05 eV on a centre and 1 point on a share nine times in ten, but another choice of orbitals often changes a share by 10 to 60% of itself, and typically moves a centre by 0.1 eV, or by 0.3 for an early metal's d and 0.7 for a metal's p."}, "notes": ["Our DFT code projects the states on free atoms' orbitals, made orthogonal by Löwdin's method, and our own script averages over energy, so counts and shares are approximate.", "A shell's centre is the mean energy of the middle 80% of its filled states, over all its element's atoms, and its marks are the means around their 10% and 90% points. Its count includes its share of the bonds, so a formally empty shell has one too.", "Energies are from the Fermi level, and states are counted down to −12 eV, or −17 for Sn 5s and Sn 5p. A shell may have gaps between its marks, so its centre is a mean and needn't be a level. Weight in a distant band can pull a mark far out, and the centre too.", "Densities of states are of both spins, and are converged to about 5%, except beside narrow peaks and in dips. Those at the Fermi level are averaged over about 0.1 eV, so beside a steep edge they take in its tail.", "The rest of the states lies in shells that aren't named, such as most elements' outer s, or in no orbital, as between the atoms. Most metals' empty p shells aren't projected on, so their neighbours' counts and shares take in part of that weight.", "The empty d shell of Sr is projected on for the shares, and not for the counts.", "The d shell of Sr is wide enough to take in part of the neighbours' states, so its weight at the Fermi level can be too high.", "These states are calculated without spin–orbit coupling, which would split Au 5d and Sn 5p."], "values": {"filled_shells": {"Rh 4d": {"electrons_per_atom": 8.6, "centre_eV": -2.19, "lower_mark_eV": -3.8, "upper_mark_eV": -0.9}, "Au 5d": {"electrons_per_atom": 9.7, "centre_eV": -5.21, "lower_mark_eV": -6.0, "upper_mark_eV": -3.7}, "Sn 5s": {"electrons_per_atom": 1.5, "centre_eV": -7.73, "lower_mark_eV": -9.3, "upper_mark_eV": -3.0}, "Sn 5p": {"electrons_per_atom": 2.9, "centre_eV": -2.95, "lower_mark_eV": -5.8, "upper_mark_eV": -0.5}}, "states_at_the_fermi_level_per_eV_per_atom": 0.57, "mean_states_per_eV_per_atom_in_ranges_from_the_fermi_level": {"−1.5 to 0 eV": 0.61, "−0.3 to 0 eV": 0.63, "0 to 0.3 eV": 0.57, "0 to 1.5 eV": 0.45}, "shares_at_the_fermi_level_percent": {"Sn 5p": 35, "Rh 4d": 35, "Sr 4d": 17, "Sn 5s": 4, "Au 5d": 2, "the rest": 7}, "states_at_the_fermi_level_per_eV_per_atom_of_its_element": {"Sr 4d": 0.47, "Rh 4d": 0.66, "Au 5d": 0.12, "Sn 5s": 0.055, "Sn 5p": 0.5}}, "structure": {"cell": {"a": 4.666, "c": 10.528}, "sites": [["Sr", "2g", 0, 0.5, 0.2455], ["Rh", "1a", 0, 0, 0], ["Rh", "2g", 0, 0.5, 0.6226], ["Au", "1b", 0.5, 0.5, 0], ["Sn", "1c", 0.5, 0.5, 0.5], ["Sn", "1d", 0, 0, 0.5], ["Sn", "2g", 0, 0.5, 0.87]], "relaxed_in": "r²SCAN", "starting_structure": "a calculated one from the Alexandria database"}, "ground_state": {"method": "r²SCAN", "program": "our DFT code", "energy_above_hull_meV_per_atom": 61, "magnetic_order": "none"}, "notes_on_the_results": {"notes": ["Within 1.5 eV of the Fermi level the density of states, per eV and atom and averaged over about 0.1 eV, is highest (0.95) at the lower end of that range. Within 1.5 eV of the Fermi level it is lowest (0.36) at +1.00 eV."]}, "run_times": {"this_property": ["Our DFT code, r²SCAN single point with density of states, 2 runs (10 atoms, 256 k-points, 1,372-point k-mesh for the density of states): 32 to 35 s each on 16 vCPUs (AMD EPYC).", "Of these, the runs added for the analysis of the shells (methods run: r²SCAN) used 9.3 vCPU-minutes.", "Of these, the runs added for the analysis of the Fermi level (methods run: r²SCAN) used 8.5 vCPU-minutes.", "A calculation may also rest on runs that weren't added for it."]}}